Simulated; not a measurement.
{"formula": "FeCo", "space_group": "Amm2", "property": "magnetic ground state among collinear orders", "method": {"name": "r²SCAN", "program": "dft", "known_error": "On metals of V to Ni other than oxides and halides in our tests, it told rightly whether a magnet has a net moment or is an antiferromagnet in 82 of 96, made strong magnets' net moments 14% too large on average, and gave moments to 13 of 22 that have no magnetic order. Its competing phases and elements may have used any of our builds. Put on one zero, their energies agreed within 0.13 meV per atom in nine of ten, but about one magnetic run in fifty ended in another state."}, "notes": ["The moments are spins alone, and a site's is that within a sphere whose radius is about 0.4 of its atom's shortest bond.", "A label such as Fe1 counts that element's sites, in the structure's order.", "Moments that are too large can reverse the polarisation's sign, as they do in iron.", "r²SCAN puts the magnetic metals Cr, Fe and Co too low in energy beside many of their compounds, so one that has been made can seem unstable, most of all where that element is among its competing phases.", "In our tests r²SCAN made most magnetic metals' net moments too large, a few by over half. A weak moment can be several times too large, and even a large one may not be real."], "caution": "Some of these results are doubtful; see the notes after them.", "values": {"magnetic_order": "ferromagnetic", "kind_of_order_is_decided_in_this_method": true, "net_moment_μB_per_formula_unit": 4.69, "magnetisation_T": 2.4, "site_moments_μB": {"Fe1": 2.97, "Fe2": 2.87, "Fe3": 2.95, "Co1": 2.0, "Co2": 1.98, "Co3": 2.03}, "spin_polarisation_at_fermi_level_percent": -51, "list_of_orders": [{"order": "parallel spins", "energy_meV_per_magnetic_atom": 0}, {"order": "spins opposed in none of the Co2–Fe2 pairs at 2.42 Å, none of the Co1–Fe2 pairs at 2.43 Å, none of the Co3–Fe1 pairs at 2.44 Å and all of the Co2–Co3 pairs at 2.46 Å", "energy_meV_per_magnetic_atom": 219}, {"order": "spins opposed in none of the Co2–Fe2 pairs at 2.42 Å, none of the Co1–Fe2 pairs at 2.43 Å, all of the Co3–Fe1 pairs at 2.44 Å and all of the Co2–Co3 pairs at 2.46 Å", "energy_meV_per_magnetic_atom": 238}, {"order": "spins opposed in all of the Co2–Fe2 pairs at 2.42 Å, all of the Co1–Fe2 pairs at 2.43 Å, none of the Co3–Fe1 pairs at 2.44 Å and none of the Co2–Co3 pairs at 2.46 Å", "energy_meV_per_magnetic_atom": 267}]}, "measured": ["Measured on FeCo (phase not stated): saturation magnetisation 2.4 T (298 K).", "Measured on Fe50Co50 (phase not stated): saturation magnetisation 2.46 T.", "Measured on FeCo (phase not stated): saturation moment per atom 2.4 μB (293 K).", "Measured on FeCo (Pm-3m): saturation moment per atom 2.42 μB (ordered alloy).", "Measured on CoFe (CsCl type (B2), Pm-3m): saturation moment per atom 2.35 μB (atomically ordered)."], "structure": {"cell": {"a": 3.998, "b": 3.997, "c": 8.541}, "sites": [["Fe", "2a", 0, 0, 0], ["Fe", "2a", 0, 0, 0.3275], ["Fe", "2b", 0.5, 0, 0.5029], ["Co", "2a", 0, 0, 0.6661], ["Co", "2b", 0.5, 0, 0.1679], ["Co", "2b", 0.5, 0, 0.836]], "relaxed_in": "r²SCAN", "starting_structure": "a calculated one from the Alexandria database"}, "ground_state": {"method": "r²SCAN", "program": "dft", "energy_above_hull_meV_per_atom": 76}, "notes_on_the_results": {"notes": ["By their coarse meshes of k-points, the list's energies can be several meV off.", "The polarisation is averaged over about 0.1 eV, and is negative since it favours the minority spin.", "The crystal lies 76 meV per atom above another structure of this formula, a measured one (COD 9004229) in space group Pm-3m.", "This is the lowest state found from 47 collinear starts. The list's distances and energies, per Fe or Co atom, are from rougher runs with fewer k-points, on the structure relaxed from parallel spins. With the two compared states relaxed and with the full k-points, the best other state lies 209 meV per Fe or Co atom higher. The list leaves out further states, from +251 up."]}}